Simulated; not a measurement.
{"series": "Ions by the loss of NH3 from Al(NH3)X3, in the gas", "what_changes": "the ligand X", "about": "These values are gathered from the members' own records, and the series may have further members that aren't given here. A pair of members is compared in the methods that have both. The methods disagree on it if two put it in opposite orders, each by more than any stated margin, and it's otherwise too close to tell if one is within that margin. Signs are counted likewise. A percentage is null where the mean size is within the margin. Agreement between methods doesn't show that they're right.", "quantities": [{"quantity": "the threshold at 0 K of dissociative ionisation, in eV", "methods_and_checks": ["A threshold is the least energy that an electron has to bring for the parts at rest, with no barrier or resonance calculated, and a negative one means that the step gives out energy. Single points in PySCF, in a triple-zeta basis with diffuse functions (quadruple zeta for CCSD(T)), on ωB97X-D3(BJ) structures, with a shared spin–orbit shift and, unless the value is vertical, zero-point energy. A member may never have been made. Each ion has the lowest form that any start reached. Other isomers weren't searched for, and may lie lower. The check that follows covers only the members that are marked as within it. On 16 measured thresholds of dissociative ionisation (of halomethanes, three hydrides and three carbonyls), ωB97M-V is off by a mean of 0.25 eV (2.1%), which passes the limit of 3% that was set beforehand, as do its trends."], "members": [{"member": "e⁻ + AlH3(NH3) → AlH3⁺ + NH3 + 2 e⁻ (X = H)", "ωB97M-V": 11.49, "PBE0-D3(BJ)": 11.39, "r²SCAN-D4": 11.36, "B2GP-PLYP-D3(BJ)": 11.44, "CCSD(T)": 11.59}, {"member": "e⁻ + AlMe3(NH3) → AlMe3⁺ + NH3 + 2 e⁻ (X = Me)", "ωB97M-V": 9.86, "PBE0-D3(BJ)": 9.74, "r²SCAN-D4": 9.66, "B2GP-PLYP-D3(BJ)": 9.82, "CCSD(T)": 9.97}, {"member": "e⁻ + AlCl3(NH3) → AlCl3⁺ + NH3 + 2 e⁻ (X = Cl)", "ωB97M-V": 12.95, "PBE0-D3(BJ)": 12.8, "r²SCAN-D4": 12.72, "B2GP-PLYP-D3(BJ)": 12.97, "CCSD(T)": 13.11}], "agreement": {"margin": 0.05, "all methods": {"on_each_member's_sign": {"agree": 3, "disagree": 0}, "on_each_pair's_order": {"agree": 3, "disagree": 0}}, "PBE0-D3(BJ) against ωB97M-V": {"on_each_member's_sign": {"agree": 3, "disagree": 0}, "on_each_pair's_order": {"agree": 3, "disagree": 0}, "mean_difference": -0.123, "mean_absolute_difference_as_percent_of_the_mean_size": 1.1, "mean_absolute_difference_in_changes_between_members_as_percent_of_their_mean_size": 1.6}, "r²SCAN-D4 against ωB97M-V": {"on_each_member's_sign": {"agree": 3, "disagree": 0}, "on_each_pair's_order": {"agree": 3, "disagree": 0}, "mean_difference": -0.187, "mean_absolute_difference_as_percent_of_the_mean_size": 1.6, "mean_absolute_difference_in_changes_between_members_as_percent_of_their_mean_size": 3.2}, "B2GP-PLYP-D3(BJ) against ωB97M-V": {"on_each_member's_sign": {"agree": 3, "disagree": 0}, "on_each_pair's_order": {"agree": 3, "disagree": 0}, "mean_difference": -0.0233, "mean_absolute_difference_as_percent_of_the_mean_size": 0.3, "mean_absolute_difference_in_changes_between_members_as_percent_of_their_mean_size": 2.3}, "CCSD(T) against ωB97M-V": {"on_each_member's_sign": {"agree": 3, "disagree": 0}, "on_each_pair's_order": {"agree": 3, "disagree": 0}, "mean_difference": 0.123, "mean_absolute_difference_as_percent_of_the_mean_size": 1.1, "mean_absolute_difference_in_changes_between_members_as_percent_of_their_mean_size": 1.9}}}, {"quantity": "the threshold at 0 K of dissociative attachment, with the electron on what remains, in eV", "methods_and_checks": ["A threshold is the least energy that an electron has to bring for the parts at rest, with no barrier or resonance calculated, and a negative one means that the step gives out energy. Single points in PySCF, in a triple-zeta basis with diffuse functions (quadruple zeta for CCSD(T)), on ωB97X-D3(BJ) structures, with a shared spin–orbit shift and, unless the value is vertical, zero-point energy. A member may never have been made. Each ion has the lowest form that any start reached. Other isomers weren't searched for, and may lie lower. Thresholds of attachment aren't checked against measurements."], "members": [{"member": "e⁻ + AlH3(NH3) → AlH3⁻ + NH3 (X = H)", "ωB97M-V": 0.86, "PBE0-D3(BJ)": 0.67, "r²SCAN-D4": 0.62, "B2GP-PLYP-D3(BJ)": 0.84, "CCSD(T)": 0.76}, {"member": "e⁻ + AlMe3(NH3) → AlMe3⁻ + NH3 (X = Me)", "ωB97M-V": 1.16, "PBE0-D3(BJ)": 0.99, "r²SCAN-D4": 0.95, "B2GP-PLYP-D3(BJ)": 1.09, "CCSD(T)": 1.02}, {"member": "e⁻ + AlCl3(NH3) → AlCl3⁻ + NH3 (X = Cl)", "ωB97M-V": 0.33, "PBE0-D3(BJ)": 0.15, "r²SCAN-D4": 0.13, "B2GP-PLYP-D3(BJ)": 0.26, "CCSD(T)": 0.25}], "agreement": {"margin": 0.05, "all methods": {"on_each_member's_sign": {"agree": 3, "disagree": 0}, "on_each_pair's_order": {"agree": 3, "disagree": 0}}, "PBE0-D3(BJ) against ωB97M-V": {"on_each_member's_sign": {"agree": 3, "disagree": 0}, "on_each_pair's_order": {"agree": 3, "disagree": 0}, "mean_difference": -0.18, "mean_absolute_difference_as_percent_of_the_mean_size": 23.0, "mean_absolute_difference_in_changes_between_members_as_percent_of_their_mean_size": 2.4}, "r²SCAN-D4 against ωB97M-V": {"on_each_member's_sign": {"agree": 3, "disagree": 0}, "on_each_pair's_order": {"agree": 3, "disagree": 0}, "mean_difference": -0.217, "mean_absolute_difference_as_percent_of_the_mean_size": 27.7, "mean_absolute_difference_in_changes_between_members_as_percent_of_their_mean_size": 4.8}, "B2GP-PLYP-D3(BJ) against ωB97M-V": {"on_each_member's_sign": {"agree": 3, "disagree": 0}, "on_each_pair's_order": {"agree": 3, "disagree": 0}, "mean_difference": -0.0533, "mean_absolute_difference_as_percent_of_the_mean_size": 6.8, "mean_absolute_difference_in_changes_between_members_as_percent_of_their_mean_size": 6.0}, "CCSD(T) against ωB97M-V": {"on_each_member's_sign": {"agree": 3, "disagree": 0}, "on_each_pair's_order": {"agree": 3, "disagree": 0}, "mean_difference": -0.107, "mean_absolute_difference_as_percent_of_the_mean_size": 13.6, "mean_absolute_difference_in_changes_between_members_as_percent_of_their_mean_size": 7.2}}}]}